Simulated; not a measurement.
{"material": "I4/mmm TiAl₃(001) on Im-3m V(100)", "family": "joints between two conductors", "design": {"substrate": "V", "film": "TiAl3", "fit": 1}, "method": "One abrupt interface between two stoichiometric slabs in vacuum, at 0 K, with the film strained to the substrate. Each crystal was relaxed beforehand in r²SCAN+rVV10 in VASP. The learned potential PET-MAD ranked its faces and endings, and with D3 chose the arrangement, and but for a ferromagnet set the film's thinning and inner displacements and each slab's far face, which DFT holds as they are. r²SCAN+rVV10 in our DFT code (PAW, 480 eV, dipole correction) relaxed up to 6 Å on each side of the interface, and the same atoms of each slab alone, for up to three pairs of endings. The values are those of the pair with the highest work of separation less what its two cuts cost in the potential.", "check_against_measurements": {"summary": "The works were compared with published values for 30 pairs. The 6 pairs of solid elements, whose values rest on estimated surface energies, were 0.27 J/m² off (root mean square), but the 24 of a metal on a carbide, nitride or boride, mostly measured as liquid drops and then raised by 28% (the median by which the solid metals' calculated surface energies exceed their liquids' measured surface tensions), were 1.3 J/m² too high on average, and their differences hardly beat predicting none (1.15 against 1.26 J/m²). The work functions of 41 faces, nearly all of elements, were 0.31 eV off, and 0.11 eV too low on average. Works between other compounds, and the distance, are unchecked. About a fifth of the library was added after this comparison: most of its magnets, ordered alloys and semimetals, every crystal of over 24 atoms, and those with Pr, Nd or a noble gas.", "properties": {"work of separation": {"bar": "missed, with an error in a change of 1.18 J/m², against a bar of 0.45 and 1.44 for predicting no change", "least_change_taken_as_resolved": "1.45 J/m²"}, "contact potential": {"bar": "missed, with an error in a change of 0.41 eV, against a bar of 0.30 and 0.82 for predicting no change", "least_change_taken_as_resolved": "0.45 eV"}}}, "known_limit": "Where a line on other endings gives only their values, their warnings weren't printed. Such an ending may have a field, charge in its bands, next to no gap or rearranged atoms, as about half of those in a test of junctions did.", "warnings": ["Nothing tests whether the two crystals would react, or whether this interface could be grown. Other faces, endings or oxygen contents can give very different values."], "substrate": {"formula": "V", "space_group": "Im-3m", "lattice_lengths_A": [2.979, 2.979, 2.979], "face": "(100)", "cells_in_the_ending": 1, "outer_planes_before_relaxing": "V, V at 1.5 Å, V at 3.0 Å", "bare_work_function_eV": 3.82}, "film": {"formula": "TiAl3", "space_group": "I4/mmm", "lattice_lengths_A": [3.816, 3.816, 8.548], "face": "(001)", "cells_in_the_ending": 1, "outer_planes_before_relaxing": "TiAl, Al₂ at 2.1 Å", "bare_work_function_eV": 4.41}, "fit": "5 cells of TiAl₃(001) on 8 of V(100), with [2-10] along [01-1], in 71.0 Å² and 124 atoms; the film is strained by −1.2% and −1.2% in the plane and +0.5% along its normal", "values": {"work_of_separation_J_per_m2": 3.67, "shortest_distance_across_A": 2.48, "contact_potential_eV": 0.59}, "standard_errors": {"work_of_separation_J_per_m2": 0.13, "contact_potential_eV": 0.11, "shortest_distance_across_A": 0.02}, "definitions": {"work_of_separation_J_per_m2": "The energy to part the interface into two relaxed slabs, with the film still strained.", "shortest_distance_across_A": "The shortest distance between an atom of the substrate and one of the film.", "contact_potential_eV": "The film's work function less the substrate's, on the bare faces that join.", "standard_errors": "Rough allowances for tied endings, a field in a slab or charge in r²SCAN's bands. They aren't statistical, and leave out the method's own error."}, "search": ["the learned potential PET-MAD, with D3's dispersion, relaxed 32 placings of 2 pairs of endings, and has a work of separation of 3.92 J/m² for this one", "TiAl₃ ends, before relaxing and in one cell of its face, in TiAl, Al₂ at 2.1 Å"], "other_endings": ["in the same DFT with TiAl₃ ending in Al₂, TiAl at 2.1 Å, which ranks 0.29 J/m² behind: contact potential +0.38 eV and work of separation 3.41 J/m²", "another pair of endings ties with the first, in this ranking or in the potential's alone, so its values could have come first"], "bonding": "shortest distance across 2.48 Å (Ti–V, the film's atom first); contacts within 1.17 times their covalent radii and 0.7 Å of both atoms' shortest: Ti–V 23.9 per nm² at 2.48–3.27 Å, Al–V 16.9 per nm² at 2.52–3.03 Å", "structure": {"cell_A": [[5.958, 5.958, 0.0], [-5.958, 5.958, 0.0], [0.0, 0.0, 36.0]], "symbols": "V V V V V V V V V V V V V V V V V V V V V V V V V V V V V V V V V V V V V V V V V V V V V V V V V V V V V V V V V V V V V V V V Al Al Ti Al Al Al Ti Al Al Al Ti Al Al Al Ti Al Al Al Ti Al Al Al Ti Al Al Al Ti Al Al Al Ti Al Al Al Ti Al Al Al Ti Al Al Al Ti Al Al Al Ti Al Al Al Ti Al Al Al Ti Al Al Al Ti Al", "substrate_atoms": 64, "positions_from_the_learned_potential_A": [[-1.49, 4.46, 6.52], [-2.98, 5.95, 7.86], [-1.49, 4.47, 9.36], [2.98, 8.94, 10.88], [-1.49, 4.46, 12.34], [3.02, 8.89, 13.86], [-1.48, 4.46, 15.4], [3.02, 8.85, 16.8], [-1.49, 7.44, 6.52], [-2.98, 8.93, 7.86], [-1.49, 7.44, 9.36], [-2.98, 5.96, 10.88], [-1.49, 7.44, 12.33], [-3.02, 5.93, 13.82], [-1.45, 7.49, 15.21], [-3.14, 5.8, 16.71], [-4.47, 7.44, 6.52], [-0.0, 2.97, 7.86], [-4.47, 7.44, 9.36], [-0.0, 11.91, 10.88], [1.48, 1.49, 12.34], [-0.06, 0.07, 13.84], [1.48, 1.54, 15.38], [5.63, 6.26, 16.81], [1.49, 4.46, 6.52], [-0.0, 5.95, 7.86], [1.49, 4.47, 9.36], [-0.0, 2.98, 10.88], [1.49, 4.47, 12.33], [0.01, 3.0, 13.85], [1.52, 4.44, 15.28], [0.17, 3.28, 16.83], [1.49, 7.44, 6.52], [-0.0, 8.93, 7.86], [1.49, 7.44, 9.36], [-0.0, 5.96, 10.88], [1.49, 7.45, 12.35], [-0.02, 5.98, 13.82], [1.47, 7.42, 15.41], [-0.37, 6.12, 16.79], [1.49, 10.42, 6.52], [-0.0, 11.91, 7.86], [1.49, 10.42, 9.36], [-0.0, 8.94, 10.88], [-4.46, 4.47, 12.33], [0.06, 8.99, 13.82], [-4.5, 4.54, 15.24], [0.34, 9.33, 16.79], [-1.49, 10.42, 6.52], [2.98, 5.95, 7.86], [-1.49, 10.42, 9.36], [-2.98, 8.94, 10.88], [4.47, 4.47, 12.34], [-2.94, 8.9, 13.81], [4.47, 4.48, 15.37], [-2.5, 8.57, 16.79], [4.47, 7.44, 6.52], [2.98, 8.93, 7.86], [4.47, 7.44, 9.36], [2.98, 5.96, 10.88], [4.46, 7.45, 12.35], [2.93, 5.93, 13.85], [4.4, 7.42, 15.34], [2.67, 5.52, 16.81], [-4.36, 7.36, 29.48], [5.17, 6.17, 29.48], [-4.96, 5.57, 27.41], [-0.19, 2.0, 27.36], [5.17, 6.17, 25.26], [-4.36, 7.36, 25.26], [-0.18, 2.0, 23.14], [-4.96, 5.56, 23.13], [-4.36, 7.35, 21.01], [5.17, 6.13, 20.99], [-1.43, 4.37, 18.72], [-0.22, 1.96, 19.04], [-0.79, 6.17, 29.48], [-3.17, 4.98, 29.48], [-1.38, 4.38, 27.41], [-2.58, 6.76, 27.36], [-3.17, 4.98, 25.26], [-0.79, 6.17, 25.26], [-2.59, 6.76, 23.13], [-1.38, 4.38, 23.14], [-0.79, 6.17, 21.0], [-3.16, 4.98, 21.02], [2.14, 3.16, 18.82], [-2.51, 6.8, 18.97], [0.4, 9.74, 29.48], [-1.98, 8.55, 29.48], [-0.19, 7.95, 27.41], [-1.38, 10.34, 27.36], [-1.98, 8.55, 25.26], [0.4, 9.74, 25.26], [-1.38, 10.33, 23.12], [-0.2, 7.95, 23.13], [0.36, 9.74, 21.02], [-1.99, 8.57, 20.98], [3.38, 6.83, 18.8], [-1.43, 10.37, 18.43], [-1.98, 2.59, 29.48], [1.59, 7.36, 29.48], [3.38, 6.76, 27.41], [2.19, 9.14, 27.36], [1.6, 7.36, 25.26], [-1.98, 2.59, 25.26], [2.19, 9.14, 23.14], [3.39, 6.75, 23.13], [-1.96, 2.59, 21.03], [1.59, 7.33, 21.02], [-4.92, 5.52, 18.82], [2.15, 9.16, 19.14], [2.79, 4.98, 29.48], [0.4, 3.78, 29.48], [2.19, 3.19, 27.41], [1.0, 5.57, 27.36], [0.41, 3.78, 25.26], [2.79, 4.98, 25.26], [1.0, 5.58, 23.13], [2.19, 3.2, 23.12], [2.82, 4.97, 20.97], [0.41, 3.81, 21.01], [-0.16, 7.96, 18.82], [0.99, 5.52, 18.93]], "relaxed_positions_A": [[-1.49, 4.46, 6.52], [-2.98, 5.95, 7.86], [-1.49, 4.47, 9.36], [2.98, 8.94, 10.88], [-1.48, 4.46, 12.36], [3.02, 8.9, 13.87], [-1.48, 4.46, 15.42], [2.94, 8.96, 16.76], [-1.49, 7.44, 6.52], [-2.98, 8.93, 7.86], [-1.49, 7.44, 9.36], [-2.98, 5.96, 10.88], [-1.49, 7.43, 12.33], [-3.0, 5.93, 13.85], [-1.37, 7.46, 15.28], [-2.93, 5.99, 16.74], [-4.47, 7.44, 6.52], [-0.0, 2.97, 7.86], [-4.47, 7.44, 9.36], [-0.0, 11.91, 10.88], [1.49, 1.48, 12.34], [-0.01, 0.03, 13.82], [1.5, 1.5, 15.4], [5.61, 6.18, 16.72], [1.49, 4.46, 6.52], [-0.0, 5.95, 7.86], [1.49, 4.47, 9.36], [-0.0, 2.98, 10.88], [1.48, 4.48, 12.34], [0.04, 2.99, 13.87], [1.52, 4.37, 15.32], [-0.01, 3.02, 16.78], [1.49, 7.44, 6.52], [-0.0, 8.93, 7.86], [1.49, 7.44, 9.36], [-0.0, 5.96, 10.88], [1.5, 7.45, 12.34], [-0.0, 5.98, 13.85], [1.49, 7.43, 15.41], [-0.07, 5.91, 16.76], [1.49, 10.42, 6.52], [-0.0, 11.91, 7.86], [1.49, 10.42, 9.36], [-0.0, 8.94, 10.88], [-4.45, 4.46, 12.33], [0.05, 8.95, 13.8], [-4.47, 4.58, 15.31], [0.25, 9.32, 16.71], [-1.49, 10.42, 6.52], [2.98, 5.95, 7.86], [-1.49, 10.42, 9.36], [-2.98, 8.94, 10.88], [4.47, 4.47, 12.3], [-2.96, 8.91, 13.79], [4.49, 4.47, 15.25], [-2.55, 8.71, 16.7], [4.47, 7.44, 6.52], [2.98, 8.93, 7.86], [4.47, 7.44, 9.36], [2.98, 5.96, 10.88], [4.48, 7.46, 12.34], [2.96, 5.95, 13.81], [4.37, 7.43, 15.35], [2.77, 5.56, 16.72], [-4.42, 7.39, 29.47], [5.11, 6.2, 29.47], [-5.02, 5.6, 27.41], [-0.25, 2.03, 27.36], [5.11, 6.2, 25.26], [-4.42, 7.39, 25.26], [-0.24, 2.03, 23.12], [-5.02, 5.59, 23.13], [-4.42, 7.39, 21.02], [5.11, 6.16, 20.97], [-1.47, 4.42, 18.7], [-0.26, 1.98, 19.08], [-0.85, 6.2, 29.47], [-3.23, 5.01, 29.47], [-1.44, 4.41, 27.41], [-2.64, 6.79, 27.36], [-3.23, 5.01, 25.26], [-0.85, 6.2, 25.26], [-2.65, 6.8, 23.12], [-1.44, 4.41, 23.14], [-0.86, 6.21, 21.01], [-3.24, 4.99, 21.03], [2.06, 3.22, 18.74], [-2.61, 6.84, 19.09], [0.34, 9.77, 29.47], [-2.04, 8.58, 29.47], [-0.25, 7.98, 27.41], [-1.44, 10.37, 27.36], [-2.04, 8.58, 25.26], [0.35, 9.77, 25.26], [-1.44, 10.37, 23.1], [-0.26, 7.99, 23.13], [0.3, 9.77, 20.98], [-2.04, 8.62, 20.98], [3.34, 6.89, 18.74], [-1.45, 10.39, 18.49], [-2.04, 2.62, 29.47], [1.53, 7.39, 29.47], [3.32, 6.79, 27.41], [2.13, 9.18, 27.36], [1.54, 7.39, 25.26], [-2.04, 2.62, 25.26], [2.13, 9.16, 23.12], [3.34, 6.79, 23.13], [-2.02, 2.61, 21.02], [1.54, 7.38, 21.02], [-4.94, 5.58, 18.74], [2.08, 9.19, 19.12], [2.73, 5.01, 29.47], [0.34, 3.82, 29.47], [2.13, 3.22, 27.41], [0.94, 5.6, 27.36], [0.35, 3.82, 25.26], [2.73, 5.01, 25.26], [0.94, 5.62, 23.12], [2.14, 3.23, 23.13], [2.77, 5.01, 20.97], [0.36, 3.84, 21.01], [-0.26, 7.92, 18.73], [0.99, 5.58, 19.04]], "largest_force_eV_per_A": 0.055}, "run_times": ["structure search with the learned potential PET-MAD and D3 (124 atoms): 273 s on 16 vCPUs (AMD EPYC).", "r²SCAN+rVV10 relaxation of a slab in our DFT code, 5 runs (60 to 124 atoms): 27 to 480 s each on 16 vCPUs (AMD EPYC, Intel Xeon).", "r²SCAN+rVV10 single point of a slab in our DFT code, 5 runs (60 to 124 atoms): 25 to 469 s each on 16 vCPUs (AMD EPYC, Intel Xeon)."]}